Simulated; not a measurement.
{"material": "amorphous Ba₀.₈La₀.₂O₁.₁ on GaN", "family": "amorphous insulators on GaN and silicon carbide", "design": {"channel": "GaN", "host": "Ba", "guest": "La", "share": 0.2, "nitrogen": 0}, "what": "one cell of amorphous Ba₀.₈La₀.₂O₁.₁", "formula": "Ba32La8O44", "method": "Quenched from the melt with the learned potential PET-MAD, which also gave the vibrations, and relaxed with its cell in r²SCAN (our DFT code). The gap with vibrations is from one snapshot, so its difference from the gap at rest is noisy. A gap is at Γ. It passes over one filled level for every 20 anions, and up to as many empty ones that are spread over fewer than ten atoms. Our DFT code is version 0.2.0, and VASP is version 6.6.1, in our patched build r10. PET-MAD gives forces in two ways, as the gradient of its energy and by a quicker direct prediction, which needn't agree with it. This cell was quenched with the gradient, and the glasses in the method's own check against measurements with the direct forces. The optical permittivity is from r²SCAN in VASP.", "check_against_measurements": {"summary": "Barriers for holes were compared with 18 photoemission values from three groups, mostly of simple oxides on GaN. A change of insulator within one group's values was 0.63 eV off, against 1.03 eV for predicting no change, but among the metal oxides alone it was hardly better than predicting no change. Barriers for electrons failed the same check (1.6 eV off, no better than no change), and oxynitrides, the interface's own dipole and the other properties are unchecked.", "properties": {"barrier for holes": {"bar": "missed, with an error in a change of 0.63 eV, where 0.5 was allowed and predicting no change gives 1.03", "least_change_taken_as_resolved": "0.65 eV"}}, "failed": {"barrier for electrons": "an error in a change of 1.63 eV, against a bar of 0.50 and 1.60 for predicting no change"}}, "known_limit": "Against 12 measured cases on GaN and SiC, ten of this method's conduction edges were within about 0.8 eV, as often high as low. MgO's was about 3 eV too low, and that of an oxide of Al and Ti 1.5 eV too high. So a change in the barrier for electrons between insulators was no better than predicting none.", "caveats": ["By our own rule, a cell is partly crystallised if its cations' strongest Bragg peak is over half a perfect crystal's. Glassy ones have 0.15 to 0.4 of it, and some lie between.", "The hybrid's gaps of these glasses can miss those of real films by about 2 eV either way. Silica's is 9.9 eV against a measured 8.9 (Afanas'ev and Stesmans, 2000), and MgO's barriers on GaN are 2.3 eV for holes and 0.1 for electrons, against a measured 1.2 and 2.8 (Supardan and colleagues, 2019)."], "quench_ps": 13.8, "partly_crystallised": false, "density_g_cm3": 5.185, "optical_permittivity_zz": 3.721, "gap_ev": {"r2scan": 2.415, "hse06": 3.26, "dielectric_dependent_pbe0": 4.127, "dielectric_dependent_pbe0_with_vibrations": 3.987}, "cations": {"Ba": {"anions_around": 4.969, "median_bond_angstrom": 2.679}, "La": {"anions_around": 5.125, "median_bond_angstrom": 2.373}}, "largest_force_left_ev_angstrom": 0.053, "structure_from_learned_potential": {"lattice_angstrom": [[12.684, 0.0, 0.0], [0.0, 12.684, 0.0], [0.0, 0.0, 12.684]], "sites_fractional": [["Ba", 0.5892, 0.9405, 0.5436], ["O", 0.4776, 0.1769, 0.3442], ["Ba", 0.7908, 0.5487, 0.3424], ["O", 0.0745, 0.5969, 0.6685], ["La", 0.032, 0.6903, 0.5193], ["Ba", 0.8012, 0.3203, 0.1721], ["La", 0.3774, 0.1242, 0.5027], ["Ba", 0.0851, 0.4731, 0.2665], ["O", 0.6872, 0.9234, 0.3544], ["O", 0.5661, 0.8016, 0.0989], ["O", 0.8668, 0.2944, 0.9739], ["O", 0.0901, 0.1058, 0.0612], ["O", 0.6086, 0.2689, 0.8419], ["O", 0.1313, 0.5455, 0.042], ["Ba", 0.7223, 0.6979, 0.6286], ["Ba", 0.7271, 0.4175, 0.8748], ["O", 0.1396, 0.3259, 0.9002], ["Ba", 0.3023, 0.4493, 0.9993], ["Ba", 0.718, 0.9217, 0.1389], ["La", 0.9338, 0.474, 0.6718], ["O", 0.3501, 0.479, 0.8195], ["O", 0.9101, 0.0329, 0.7779], ["O", 0.8316, 0.3255, 0.7158], ["La", 0.3495, 0.7972, 0.5763], ["O", 0.6496, 0.6634, 0.8699], ["Ba", 0.5667, 0.8373, 0.8982], ["O", 0.3374, 0.6182, 0.5762], ["O", 0.492, 0.1025, 0.6524], ["O", 0.8218, 0.1127, 0.1865], ["Ba", 0.1028, 0.6495, 0.8584], ["O", 0.2112, 0.0163, 0.8607], ["Ba", 0.7066, 0.3402, 0.5571], ["Ba", 0.5278, 0.3902, 0.2525], ["O", 0.2255, 0.1119, 0.3751], ["O", 0.922, 0.4812, 0.1553], ["Ba", 0.0188, 0.1153, 0.2426], ["La", 0.3779, 0.0133, 0.7723], ["O", 0.0115, 0.7998, 0.9456], ["Ba", 0.9952, 0.2202, 0.7516], ["Ba", 0.2341, 0.4627, 0.6521], ["Ba", 0.5389, 0.2125, 0.006], ["O", 0.7124, 0.9852, 0.945], ["O", 0.3426, 0.2661, 0.0901], ["Ba", 0.3476, 0.1202, 0.2222], ["Ba", 0.8373, 0.8577, 0.8454], ["Ba", 0.4813, 0.609, 0.7562], ["O", 0.7055, 0.894, 0.6951], ["Ba", 0.8766, 0.8404, 0.3364], ["Ba", 0.6925, 0.1124, 0.7541], ["O", 0.623, 0.3869, 0.0837], ["O", 0.9399, 0.524, 0.8571], ["O", 0.1584, 0.8158, 0.5434], ["Ba", 0.1357, 0.9151, 0.0347], ["O", 0.8252, 0.5361, 0.5407], ["Ba", 0.6784, 0.1318, 0.3505], ["Ba", 0.1932, 0.9153, 0.3771], ["La", 0.0011, 0.418, 0.9866], ["Ba", 0.11, 0.9584, 0.6913], ["Ba", 0.4922, 0.5479, 0.48], ["Ba", 0.8654, 0.9991, 0.5781], ["Ba", 0.4496, 0.3051, 0.7307], ["O", 0.0601, 0.3577, 0.6137], ["O", 0.5655, 0.4627, 0.6426], ["Ba", 0.5369, 0.7852, 0.3103], ["O", 0.2912, 0.9986, 0.6171], ["Ba", 0.8866, 0.1038, 0.9859], ["O", 0.0011, 0.6413, 0.3457], ["Ba", 0.9822, 0.6873, 0.1325], ["O", 0.2999, 0.2763, 0.5578], ["O", 0.0454, 0.2989, 0.3316], ["O", 0.5835, 0.5818, 0.2883], ["O", 0.048, 0.9023, 0.2274], ["Ba", 0.6563, 0.6245, 0.0891], ["O", 0.3914, 0.8926, 0.4185], ["O", 0.4156, 0.8288, 0.7497], ["O", 0.551, 0.7282, 0.5311], ["La", 0.1221, 0.2379, 0.4859], ["O", 0.7194, 0.1232, 0.5416], ["O", 0.8894, 0.7959, 0.5381], ["La", 0.2264, 0.1813, 0.9581], ["O", 0.0381, 0.1063, 0.5751], ["O", 0.6974, 0.3588, 0.3478], ["O", 0.3923, 0.1668, 0.8771], ["O", 0.7982, 0.7331, 0.1875]]}, "structure_after_r2scan": {"lattice_angstrom": [[13.219, -0.059, -0.102], [-0.059, 12.034, 0.074], [-0.102, 0.074, 12.502]], "sites_fractional": [["Ba", 0.5771, 0.9467, 0.561], ["O", 0.4849, 0.1884, 0.3495], ["Ba", 0.7888, 0.5544, 0.3428], ["O", 0.0736, 0.5679, 0.6655], ["La", 0.0052, 0.6828, 0.5301], ["Ba", 0.8198, 0.3033, 0.1816], ["La", 0.3635, 0.1319, 0.4874], ["Ba", 0.0695, 0.5091, 0.2786], ["O", 0.6777, 0.9146, 0.3714], ["O", 0.5449, 0.7942, 0.0771], ["O", 0.9576, 0.2319, 0.0303], ["O", 0.2022, 0.1013, 0.0871], ["O", 0.6132, 0.288, 0.836], ["O", 0.1256, 0.5588, 0.0745], ["Ba", 0.6976, 0.6749, 0.6311], ["Ba", 0.7299, 0.4417, 0.8812], ["O", 0.1529, 0.3675, 0.9139], ["Ba", 0.3051, 0.4801, 0.0193], ["Ba", 0.6503, 0.9477, 0.1463], ["La", 0.94, 0.4429, 0.6846], ["O", 0.361, 0.4663, 0.8356], ["O", 0.9057, 0.0234, 0.7776], ["O", 0.8335, 0.3075, 0.7528], ["La", 0.333, 0.7854, 0.5619], ["O", 0.6638, 0.6589, 0.8512], ["Ba", 0.5797, 0.855, 0.8737], ["O", 0.3391, 0.5922, 0.5957], ["O", 0.4662, 0.1061, 0.6424], ["O", 0.8186, 0.0815, 0.2075], ["Ba", 0.1086, 0.6349, 0.8519], ["O", 0.1907, 0.0522, 0.8412], ["Ba", 0.7151, 0.3453, 0.5657], ["Ba", 0.5499, 0.3882, 0.2394], ["O", 0.2237, 0.1241, 0.3557], ["O", 0.9141, 0.4933, 0.1625], ["Ba", 0.0537, 0.1427, 0.2063], ["La", 0.3539, 0.0144, 0.7567], ["O", 0.0258, 0.8001, 0.9211], ["Ba", 0.005, 0.1948, 0.8145], ["Ba", 0.2257, 0.4339, 0.677], ["Ba", 0.5536, 0.2113, 0.9993], ["O", 0.6808, 0.0301, 0.9633], ["O", 0.3714, 0.294, 0.0864], ["Ba", 0.3549, 0.1245, 0.2099], ["Ba", 0.8556, 0.8148, 0.8171], ["Ba", 0.4688, 0.6137, 0.7589], ["O", 0.6935, 0.8895, 0.7037], ["Ba", 0.8701, 0.8944, 0.3038], ["Ba", 0.717, 0.1231, 0.7728], ["O", 0.6621, 0.3826, 0.0794], ["O", 0.9417, 0.5201, 0.8661], ["O", 0.1513, 0.7893, 0.5363], ["Ba", 0.1609, 0.9165, 0.0112], ["O", 0.842, 0.5365, 0.5495], ["Ba", 0.6726, 0.1347, 0.3631], ["Ba", 0.1643, 0.9195, 0.3721], ["La", 0.01, 0.4214, 0.0084], ["Ba", 0.0948, 0.9451, 0.6677], ["Ba", 0.4733, 0.5289, 0.4786], ["Ba", 0.8537, 0.9974, 0.5767], ["Ba", 0.4633, 0.3066, 0.7266], ["O", 0.0521, 0.3037, 0.6394], ["O", 0.5798, 0.4804, 0.632], ["Ba", 0.5236, 0.7809, 0.3236], ["O", 0.273, 0.9897, 0.5943], ["Ba", 0.8761, 0.0249, 0.0248], ["O", 0.9637, 0.685, 0.3442], ["Ba", 0.968, 0.7162, 0.1113], ["O", 0.2805, 0.2789, 0.5486], ["O", 0.0433, 0.315, 0.3344], ["O", 0.593, 0.5858, 0.2864], ["O", 0.0309, 0.9226, 0.1674], ["Ba", 0.6641, 0.6439, 0.0801], ["O", 0.3568, 0.8653, 0.3941], ["O", 0.4095, 0.8313, 0.7447], ["O", 0.5262, 0.7246, 0.5271], ["La", 0.108, 0.2209, 0.4797], ["O", 0.7088, 0.1308, 0.5557], ["O", 0.9158, 0.7985, 0.6281], ["La", 0.2546, 0.2096, 0.9486], ["O", 0.0295, 0.042, 0.4872], ["O", 0.7127, 0.3551, 0.3527], ["O", 0.4044, 0.1555, 0.8763], ["O", 0.7915, 0.8077, 0.1272]]}, "run_times": ["r²SCAN and HSE06 on the channel's crystal in our DFT code (4 atoms): 11 s on 16 vCPUs (Intel Xeon).", "melt and quench of the insulator on the channel with PET-MAD, 10 runs (261 atoms): 665 to 2,372 s each on 16 vCPUs (AMD EPYC, Intel Xeon).", "r²SCAN relaxation of the stack in our DFT code, 10 runs (351 atoms): 612 to 1,919 s each on 16 vCPUs (Intel Xeon).", "melt, quench and vibrations of the glass with PET-MAD, on its energy's gradient, 6 runs (84 atoms): 1,985 to 2,162 s each on 4 vCPUs (AMD EPYC).", "r²SCAN relaxation of the glass in our DFT code, 6 runs (84 atoms): 263 to 929 s each on 16 vCPUs (AMD EPYC, Intel Xeon).", "levels of the glass in our DFT code, once with HSE06 and twice with dielectric-dependent PBE0, 6 runs (84 atoms): 376 to 564 s each on 16 vCPUs (Intel Xeon)."]}